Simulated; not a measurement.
{"formula": "Sn2(SO4)3", "space_group": "P-1", "property": "orbital make-up of the electronic states", "method": {"name": "r²SCAN, with Löwdin's projections of the states", "program": "our DFT code", "known_error": "In our tests on 61 crystals, our DFT code and VASP agreed within 0.05 eV on a centre and 1 point on a share nine times in ten, but another choice of orbitals often changes a share by 10 to 60% of itself, and typically moves a centre by 0.1 eV, or by 0.3 for an early metal's d and 0.7 for a metal's p."}, "notes": ["Our DFT code projects the states on free atoms' orbitals, made orthogonal by Löwdin's method, and our own script averages over energy, so counts and shares are approximate.", "A shell's centre is the mean energy of the middle 80% of its filled states, over all its element's atoms, and its marks are the means around their 10% and 90% points. Its count includes its share of the bonds, so a formally empty shell has one too.", "Energies are from the valence-band top, and states are counted down to −12 eV, or −17 for Sn 5s. A shell may have gaps between its marks, so its centre is a mean and needn't be a level. Weight in a distant band can pull a mark far out, and the centre too.", "The shares of the highest filled and the lowest empty state are means over any states that are degenerate with them. Those within 0.3 eV can differ, since a flatter band nearby can outweigh that state.", "The rest of the states lies in shells that aren't named, such as most elements' outer s, or in no orbital, as between the atoms.", "These states are calculated without spin–orbit coupling, which would split Sn 5p.", "The remaining notes are on the crystal's structure and ground state.", "The gap in r²SCAN is typically 20 to 30% too narrow, by our tests."], "caution": "Some of these results are doubtful; see the notes after them.", "structure": {"cell": {"a": 4.866, "b": 8.196, "c": 12.192, "alpha": 89.03, "beta": 86.52, "gamma": 73.25}, "sites": [["Sn", "1a", 0, 0, 0], ["Sn", "1b", 0, 0, 0.5], ["Sn", "2i", 0.2101, 0.4787, 0.2439], ["S", "2i", 0.1388, 0.8433, 0.7501], ["S", "2i", 0.3689, 0.2855, 0.5146], ["S", "2i", 0.3654, 0.2787, 0.9579], ["O", "2i", 0.0436, 0.7011, 0.7125], ["O", "2i", 0.0585, 0.0676, 0.1566], ["O", "2i", 0.109, 0.9748, 0.6613], ["O", "2i", 0.1951, 0.3579, 0.6108], ["O", "2i", 0.2065, 0.3582, 0.0564], ["O", "2i", 0.2795, 0.1391, 0.4688], ["O", "2i", 0.2917, 0.1146, 0.9339], ["O", "2i", 0.3139, 0.7768, 0.0243], ["O", "2i", 0.3248, 0.7912, 0.4511], ["O", "2i", 0.3217, 0.3847, 0.8609], ["O", "2i", 0.3746, 0.4025, 0.4241], ["O", "2i", 0.4346, 0.7893, 0.7814]], "relaxed_in": "r²SCAN", "starting_structure": "a calculated one from the Open Quantum Materials Database"}, "values": {"filled_shells": {"Sn 5s": {"electrons_per_atom": 1.2, "centre_eV": -4.33, "lower_mark_eV": -11.0, "upper_mark_eV": -0.2}, "Sn 5p": {"electrons_per_atom": 0.9, "centre_eV": -6.24, "lower_mark_eV": -10.3, "upper_mark_eV": -1.4}, "S 3p": {"electrons_per_atom": 1.2, "centre_eV": -6.83, "lower_mark_eV": -8.8, "upper_mark_eV": -3.7}, "O 2p": {"electrons_per_atom": 4.9, "centre_eV": -3.61, "lower_mark_eV": -8.1, "upper_mark_eV": -1.1}}, "shares_within_0.3_eV_of_the_valence_band_top_percent": {"O 2p": 53, "Sn 5s": 37, "Sn 5p": 6, "S 3p": 1, "the rest": 4}, "shares_within_0.3_eV_of_the_conduction_band_bottom_percent": {"Sn 5s": 47, "O 2p": 24, "S 3p": 5, "Sn 5p": 4, "the rest": 21}, "shares_of_the_highest_filled_state_percent": {"O 2p": 55, "Sn 5s": 36, "Sn 5p": 5, "S 3p": 1, "the rest": 4}, "shares_of_the_lowest_empty_state_percent": {"Sn 5s": 46, "O 2p": 23, "Sn 5p": 4, "S 3p": 4, "the rest": 23}}, "ground_state": {"method": "r²SCAN", "program": "our DFT code", "energy_above_hull_meV_per_atom": 1, "magnetic_order": "none"}, "notes_on_the_results": {"notes": ["What a shell has below the lowest energy that is counted, as in the 2s bands of N, O and F, is left out, so its count can be short. That limit may run through a band here, so the marks and centres of Sn 5p may depend on it."]}, "run_times": {"this_property": ["Our DFT code, r²SCAN single point with density of states (34 atoms, 72 k-points, 420-point k-mesh for the density of states): 1.7 min on 16 vCPUs (AMD EPYC)."]}}